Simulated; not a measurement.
{"material": "amorphous Al₀.₆Sc₀.₄O₁.₅ on InGaAs₂", "family": "amorphous insulators on silicon, germanium and other cubic channels", "design": {"channel": "InGaAs2", "host": "Al", "guest": "Sc", "share": 0.4, "nitrogen": 0}, "what": "one periodic stack of amorphous Al₀.₆Sc₀.₄O₁.₅ and InGaAs₂(001), with two interfaces", "formula": "Al38Ga24In24Sc26As40O108", "method": "A stack is periodic, with two abrupt interfaces on InGaAs₂(001), and has no native oxide, interlayer, hydrogen or fixed charge. Both of the channel's faces end in Ga and In. The insulator has just enough extra anions to take the electrons of the faces' cut bonds. The channel is an unstrained, ordered cell of eight atoms, and not a random alloy. The insulator was melted and quenched between the faces by the learned potential PET-MAD, with every mass set to 25 u, under restraints that keep the channel whole, its back bonds free of anions, the anions apart and the film unpolarised. Then r²SCAN relaxed it for up to about eight steps at one k-point, with the channel's inner planes held, and lined up the two sides by the potentials at their atoms. The insulator's edges are medians over 6 cells of the glass alone, which PET-MAD quenched and r²SCAN relaxed. They are from PBE0 with 1/ε∞ of exact exchange, in one snapshot of PET-MAD's zero-point and 300 K vibrations. The channel's edges are HSE06's at r²SCAN's lattice, with the valence edge raised as spin–orbit coupling raises r²SCAN's. The code is our DFT code, but for the channel's lattice and spin–orbit shift and the glass's ε∞, which are VASP's.", "check_against_measurements": {"summary": "This method failed its check, against internal photoemission from one group on 12 channels and photoemission from seven groups on silicon. Between channels, a change in the insulator's conduction edge over the channel's valence edge was 0.68 eV off (root mean square), where 0.5 was allowed and predicting no change gives 0.70. A change of insulator was 0.69 eV off for electrons, against 0.64, and 0.87 for holes, against 0.92. Without silica, both were about twice as far off as predicting no change. Against internal photoemission, the conduction edges of insulators other than silica lay 0.5 eV too low on silicon, on average, and 0.5 eV too high on germanium. Barriers for holes were 0.7 eV too high on average, and Al₂O₃'s and HfO₂'s on silicon 0.9 to 2.3 eV too high. Nine of the alloy channels weren't compared, SiGe among them. The channel's gap, which the barrier for electrons subtracts, is unchecked, as are the density, the permittivity and the bonds.", "properties": {}}, "caveats": ["The potential feels no long-range field, and it sets where the ions near the interface end up, and so the interface's dipole. Melting eight pairs again in r²SCAN moved their mean barriers by up to 0.7 eV, and the standard errors leave that out.", "A stack has a gap if r²SCAN gives it over 0.3 eV at its one k-point. The others are averaged in, and the mean is unsound if they are the majority.", "By our own rule, a cell is partly crystallised if its cations' strongest Bragg peak is over half a perfect crystal's. Glassy ones have 0.15 to 0.4 of it, and some lie between.", "The hybrid's gaps of these glasses can miss those of real films by about 2 eV either way. Silica's is 9.9 eV against a measured 8.9 (Afanas'ev and Stesmans, 2000)."], "against_photoemission": "This very pair wasn't compared. In the check's Al₂O₃ on InGaAs₂, the insulator's conduction edge over the channel's valence edge is 0.27 eV below one group's measured value, and the barrier for holes is 1.33 eV above what follows from that group's gap of the insulator. This design may miss by another amount.", "this_stack": {"electron_barrier_ev": 2.591, "hole_barrier_ev": 3.405, "r2scan_gap_at_one_k_point_ev": 1.478}, "mean_of_all_stacks": {"electron_barrier_ev": 2.915, "hole_barrier_ev": 3.08, "percent_with_a_gap": 100.0}, "partly_crystallised": false, "strongest_bragg_peak_of_the_cations": 0.29, "mean_atom_of_the_channel_faces": {"bonds_to_insulator_anions": 2.188, "bonds_to_insulator_cations": 0.438, "bonds_along_the_face": 0.0, "share_with_under_four_bonds": 0.0}, "largest_force_left_ev_angstrom": 0.052, "quench_ps": 13.8, "structure_from_learned_potential": {"lattice_angstrom": [[11.782, 0.0, 0.0], [0.0, 11.782, 0.0], [0.0, 0.0, 32.027]], "sites_fractional": [["Ga", 0.9941, 0.0125, 0.4532], ["In", 0.2711, 0.2573, 0.4604], ["Ga", 0.0234, 0.5171, 0.448], ["In", 0.2411, 0.7408, 0.4522], ["Ga", 0.4978, 0.9792, 0.4537], ["In", 0.8055, 0.2903, 0.4639], ["Ga", 0.4975, 0.4839, 0.4576], ["In", 0.7985, 0.7737, 0.4692], ["As", 0.1287, 0.369, 0.4108], ["As", 0.3962, 0.1262, 0.4139], ["As", 0.1128, 0.8806, 0.412], ["As", 0.3923, 0.6226, 0.4129], ["As", 0.6318, 0.3721, 0.4165], ["As", 0.8828, 0.1391, 0.4106], ["As", 0.6332, 0.8605, 0.417], ["As", 0.8883, 0.6369, 0.4127], ["Ga", 0.0051, 0.2534, 0.3659], ["In", 0.2548, 0.005, 0.3684], ["Ga", 0.0034, 0.7553, 0.3659], ["In", 0.2559, 0.5033, 0.3667], ["Ga", 0.5097, 0.2531, 0.3685], ["In", 0.7477, 0.0006, 0.3687], ["Ga", 0.5057, 0.7495, 0.3687], ["In", 0.7511, 0.5042, 0.3682], ["As", 0.1151, 0.125, 0.3219], ["As", 0.385, 0.375, 0.3219], ["As", 0.1151, 0.625, 0.3219], ["As", 0.385, 0.875, 0.3219], ["As", 0.6151, 0.125, 0.3219], ["As", 0.885, 0.375, 0.3219], ["As", 0.6151, 0.625, 0.3219], ["As", 0.885, 0.875, 0.3219], ["Ga", 0.0, 0.0, 0.2759], ["In", 0.25, 0.25, 0.2759], ["Ga", 0.0, 0.5, 0.2759], ["In", 0.25, 0.75, 0.2759], ["Ga", 0.5, 0.0, 0.2759], ["In", 0.75, 0.25, 0.2759], ["Ga", 0.5, 0.5, 0.2759], ["In", 0.75, 0.75, 0.2759], ["As", 0.1151, 0.375, 0.2299], ["As", 0.385, 0.125, 0.2299], ["As", 0.1151, 0.875, 0.2299], ["As", 0.385, 0.625, 0.2299], ["As", 0.6151, 0.375, 0.2299], ["As", 0.885, 0.125, 0.2299], ["As", 0.6151, 0.875, 0.2299], ["As", 0.885, 0.625, 0.2299], ["Ga", 0.0, 0.25, 0.1839], ["In", 0.25, 0.0, 0.1839], ["Ga", 0.0, 0.75, 0.1839], ["In", 0.25, 0.5, 0.1839], ["Ga", 0.5, 0.25, 0.1839], ["In", 0.75, 0.0, 0.1839], ["Ga", 0.5, 0.75, 0.1839], ["In", 0.75, 0.5, 0.1839], ["As", 0.1151, 0.125, 0.1379], ["As", 0.385, 0.375, 0.1379], ["As", 0.1151, 0.625, 0.1379], ["As", 0.385, 0.875, 0.1379], ["As", 0.6151, 0.125, 0.1379], ["As", 0.885, 0.375, 0.1379], ["As", 0.6151, 0.625, 0.1379], ["As", 0.885, 0.875, 0.1379], ["Ga", 0.9973, 0.0014, 0.09], ["In", 0.254, 0.2438, 0.0906], ["Ga", 0.0007, 0.4979, 0.0911], ["In", 0.2508, 0.7498, 0.0924], ["Ga", 0.5065, 0.9992, 0.0912], ["In", 0.7554, 0.2422, 0.0905], ["Ga", 0.501, 0.4997, 0.092], ["In", 0.7533, 0.75, 0.0907], ["As", 0.122, 0.3741, 0.0457], ["As", 0.3901, 0.1168, 0.0434], ["As", 0.115, 0.8677, 0.0438], ["As", 0.4004, 0.6376, 0.0464], ["As", 0.6113, 0.3703, 0.0454], ["As", 0.9059, 0.1404, 0.0431], ["As", 0.6369, 0.8906, 0.0436], ["As", 0.8859, 0.623, 0.0449], ["Ga", 0.0206, 0.2953, 0.9842], ["In", 0.2796, 0.959, 0.0002], ["Ga", 0.0169, 0.7265, 0.9967], ["In", 0.2459, 0.524, 0.0083], ["Ga", 0.5132, 0.2366, 0.9975], ["In", 0.7639, 0.0362, 0.9952], ["Ga", 0.5235, 0.7647, 0.0008], ["In", 0.7555, 0.4866, 0.0021], ["O", 0.5289, 0.5774, 0.8967], ["O", 0.2831, 0.26, 0.6899], ["Al", 0.6009, 0.1516, 0.5403], ["O", 0.1479, 0.6849, 0.9026], ["O", 0.0153, 0.0092, 0.881], ["O", 0.7472, 0.3776, 0.8198], ["Al", 0.1818, 0.5957, 0.5307], ["O", 0.0991, 0.9324, 0.6337], ["Al", 0.1444, 0.5556, 0.6231], ["O", 0.0695, 0.3878, 0.9381], ["O", 0.0375, 0.5521, 0.5507], ["Sc", 0.1105, 0.2124, 0.6928], ["Al", 0.0072, 0.0532, 0.6266], ["O", 0.0841, 0.3133, 0.82], ["O", 0.2968, 0.2069, 0.7709], ["Sc", 0.77, 0.1329, 0.6362], ["Al", 0.0538, 0.7734, 0.6682], ["O", 0.5256, 0.284, 0.8055], ["O", 0.8331, 0.9463, 0.8337], ["O", 0.356, 0.1491, 0.8554], ["O", 0.0039, 0.4847, 0.7752], ["O", 0.7564, 0.2419, 0.6844], ["Sc", 0.5219, 0.1309, 0.8408], ["O", 0.1371, 0.4709, 0.8733], ["Sc", 0.264, 0.9442, 0.6608], ["Al", 0.8426, 0.1687, 0.7229], ["Al", 0.7159, 0.7403, 0.5687], ["Al", 0.1117, 0.1521, 0.5327], ["Al", 0.5379, 0.4984, 0.7417], ["Al", 0.5605, 0.9159, 0.7892], ["O", 0.0478, 0.2841, 0.5515], ["Al", 0.5929, 0.529, 0.5469], ["Al", 0.7835, 0.0713, 0.7988], ["O", 0.6019, 0.8038, 0.6483], ["O", 0.9422, 0.8634, 0.6872], ["O", 0.4639, 0.4745, 0.5668], ["Sc", 0.5463, 0.932, 0.6824], ["Al", 0.3522, 0.5901, 0.7804], ["Sc", 0.4299, 0.463, 0.9245], ["O", 0.47, 0.8191, 0.5488], ["Sc", 0.1574, 0.8841, 0.5766], ["Al", 0.6651, 0.3112, 0.7834], ["Al", 0.3545, 0.5716, 0.6876], ["O", 0.4014, 0.4512, 0.7192], ["O", 0.3109, 0.0956, 0.9416], ["O", 0.8122, 0.7322, 0.6109], ["Al", 0.8704, 0.0365, 0.8777], ["O", 0.9071, 0.3444, 0.8864], ["O", 0.1894, 0.6208, 0.7683], ["O", 0.6101, 0.6646, 0.9716], ["O", 0.0483, 0.0455, 0.5656], ["O", 0.6903, 0.0081, 0.6666], ["O", 0.6272, 0.1472, 0.9722], ["O", 0.3699, 0.6987, 0.8178], ["Sc", 0.3508, 0.3665, 0.5413], ["Sc", 0.3292, 0.235, 0.9079], ["O", 0.9475, 0.4115, 0.4859], ["Al", 0.0525, 0.4158, 0.5264], ["O", 0.596, 0.621, 0.7212], ["Al", 0.1285, 0.5392, 0.9267], ["O", 0.4292, 0.8708, 0.973], ["Al", 0.6345, 0.3281, 0.6843], ["O", 0.1326, 0.0456, 0.7952], ["O", 0.2528, 0.7416, 0.5235], ["O", 0.2217, 0.9088, 0.9346], ["O", 0.6223, 0.4478, 0.6507], ["O", 0.3335, 0.0819, 0.6306], ["O", 0.8449, 0.1531, 0.8424], ["O", 0.7422, 0.2174, 0.5198], ["O", 0.6351, 0.0355, 0.8064], ["O", 0.5399, 0.042, 0.8969], ["Al", 0.2364, 0.7489, 0.7396], ["O", 0.7519, 0.5089, 0.9349], ["O", 0.3935, 0.3804, 0.8729], ["Sc", 0.9438, 0.6775, 0.5739], ["Al", 0.2961, 0.334, 0.7388], ["Sc", 0.2013, 0.1764, 0.8235], ["Al", 0.3752, 0.2165, 0.6513], ["O", 0.9973, 0.8446, 0.7666], ["O", 0.6628, 0.209, 0.5923], ["O", 0.866, 0.038, 0.7533], ["O", 0.0554, 0.1522, 0.9658], ["O", 0.2116, 0.5548, 0.6741], ["Al", 0.6717, 0.7387, 0.7438], ["O", 0.1632, 0.0533, 0.7078], ["O", 0.3671, 0.2875, 0.6025], ["O", 0.8795, 0.3696, 0.9768], ["O", 0.686, 0.4223, 0.5637], ["O", 0.1248, 0.6132, 0.4765], ["Al", 0.9002, 0.7592, 0.7337], ["O", 0.302, 0.4388, 0.7938], ["O", 0.5187, 0.2514, 0.6625], ["Sc", 0.3889, 0.6956, 0.5932], ["O", 0.2549, 0.206, 0.5266], ["Sc", 0.8972, 0.9456, 0.549], ["O", 0.8083, 0.6944, 0.5283], ["Al", 0.3481, 0.8613, 0.5216], ["O", 0.0836, 0.1891, 0.631], ["O", 0.5935, 0.871, 0.7381], ["O", 0.4431, 0.3085, 0.9527], ["O", 0.26, 0.8633, 0.7707], ["O", 0.1602, 0.2176, 0.8878], ["O", 0.5827, 0.5612, 0.4948], ["O", 0.7983, 0.7247, 0.7754], ["Al", 0.6527, 0.1213, 0.9189], ["Sc", 0.1282, 0.0661, 0.9241], ["O", 0.3637, 0.667, 0.7307], ["O", 0.4854, 0.243, 0.5402], ["O", 0.0662, 0.4296, 0.6263], ["O", 0.6893, 0.7191, 0.8826], ["O", 0.3777, 0.885, 0.4695], ["O", 0.4246, 0.9591, 0.8065], ["O", 0.7837, 0.0464, 0.9232], ["Sc", 0.3693, 0.1185, 0.5696], ["O", 0.059, 0.6838, 0.6238], ["Sc", 0.2874, 0.0294, 0.7531], ["Al", 0.8941, 0.4469, 0.9284], ["Al", 0.0643, 0.3375, 0.883], ["O", 0.44, 0.6191, 0.647], ["O", 0.2005, 0.4424, 0.5217], ["Sc", 0.7809, 0.8614, 0.6536], ["O", 0.2777, 0.9752, 0.5458], ["O", 0.5763, 0.0263, 0.5024], ["O", 0.8672, 0.0017, 0.6093], ["Sc", 0.0899, 0.5376, 0.723], ["Al", 0.9942, 0.7143, 0.9054], ["O", 0.1459, 0.3654, 0.7343], ["O", 0.6588, 0.2264, 0.8806], ["Sc", 0.0391, 0.9043, 0.8259], ["O", 0.9683, 0.2457, 0.7354], ["O", 0.247, 0.5914, 0.5838], ["O", 0.7427, 0.1954, 0.7658], ["O", 0.6061, 0.7846, 0.8101], ["Al", 0.5693, 0.9301, 0.5474], ["O", 0.7081, 0.8849, 0.5555], ["O", 0.9972, 0.6653, 0.7069], ["Sc", 0.6122, 0.6299, 0.6528], ["O", 0.7691, 0.7499, 0.7008], ["O", 0.2787, 0.5057, 0.9428], ["O", 0.1936, 0.8607, 0.8486], ["O", 0.493, 0.5213, 0.7941], ["Sc", 0.407, 0.9602, 0.921], ["O", 0.3871, 0.9737, 0.7043], ["Al", 0.2328, 0.802, 0.897], ["O", 0.9375, 0.0993, 0.6782], ["Al", 0.7632, 0.2989, 0.5668], ["Al", 0.0255, 0.3385, 0.7702], ["O", 0.9627, 0.7929, 0.9498], ["O", 0.888, 0.9304, 0.4858], ["O", 0.3858, 0.8211, 0.8814], ["O", 0.5264, 0.0462, 0.5763], ["Al", 0.4347, 0.3957, 0.8211], ["O", 0.6263, 0.3818, 0.7362], ["O", 0.6061, 0.647, 0.5821], ["O", 0.8718, 0.2725, 0.6022], ["Sc", 0.7889, 0.7791, 0.8356], ["Sc", 0.0083, 0.9813, 0.7286], ["Al", 0.3242, 0.8463, 0.8209], ["O", 0.1121, 0.6093, 0.9801], ["O", 0.0797, 0.114, 0.4821], ["Sc", 0.5401, 0.3458, 0.6026], ["Al", 0.0171, 0.3038, 0.6058], ["O", 0.952, 0.7654, 0.8564], ["O", 0.0076, 0.8215, 0.5543], ["O", 0.3894, 0.3863, 0.4791], ["Sc", 0.1389, 0.4971, 0.8151], ["O", 0.9694, 0.57, 0.9152], ["Sc", 0.5167, 0.7078, 0.8562], ["Al", 0.659, 0.6215, 0.9226], ["O", 0.2966, 0.8253, 0.6134], ["O", 0.183, 0.8034, 0.6936], ["Al", 0.7878, 0.2864, 0.8588]]}, "structure_after_r2scan": {"lattice_angstrom": [[11.782, 0.0, 0.0], [0.0, 11.782, 0.0], [0.0, 0.0, 32.027]], "sites_fractional": [["Ga", 0.9847, 0.0102, 0.4543], ["In", 0.2588, 0.2505, 0.4617], ["Ga", 0.0144, 0.5139, 0.4484], ["In", 0.2325, 0.736, 0.4529], ["Ga", 0.4861, 0.9754, 0.4548], ["In", 0.7935, 0.2862, 0.4652], ["Ga", 0.485, 0.4796, 0.459], ["In", 0.7896, 0.7725, 0.4698], ["As", 0.1221, 0.3666, 0.4118], ["As", 0.389, 0.1244, 0.4147], ["As", 0.1057, 0.8782, 0.4132], ["As", 0.3862, 0.6211, 0.4136], ["As", 0.6229, 0.3694, 0.4178], ["As", 0.8754, 0.138, 0.4112], ["As", 0.625, 0.8586, 0.4182], ["As", 0.8816, 0.6362, 0.4132], ["Ga", 0.0009, 0.2502, 0.3663], ["In", 0.2499, 0.0006, 0.369], ["Ga", 0.9998, 0.7523, 0.3662], ["In", 0.2521, 0.4996, 0.3672], ["Ga", 0.5052, 0.2501, 0.3688], ["In", 0.7435, 0.9966, 0.3693], ["Ga", 0.5016, 0.7469, 0.3687], ["In", 0.7465, 0.4997, 0.3691], ["As", 0.1151, 0.125, 0.3219], ["As", 0.385, 0.375, 0.3219], ["As", 0.1151, 0.625, 0.3219], ["As", 0.385, 0.875, 0.3219], ["As", 0.6151, 0.125, 0.3219], ["As", 0.885, 0.375, 0.3219], ["As", 0.6151, 0.625, 0.3219], ["As", 0.885, 0.875, 0.3219], ["Ga", 0.0, 0.0, 0.2759], ["In", 0.25, 0.25, 0.2759], ["Ga", 0.0, 0.5, 0.2759], ["In", 0.25, 0.75, 0.2759], ["Ga", 0.5, 0.0, 0.2759], ["In", 0.75, 0.25, 0.2759], ["Ga", 0.5, 0.5, 0.2759], ["In", 0.75, 0.75, 0.2759], ["As", 0.1151, 0.375, 0.2299], ["As", 0.385, 0.125, 0.2299], ["As", 0.1151, 0.875, 0.2299], ["As", 0.385, 0.625, 0.2299], ["As", 0.6151, 0.375, 0.2299], ["As", 0.885, 0.125, 0.2299], ["As", 0.6151, 0.875, 0.2299], ["As", 0.885, 0.625, 0.2299], ["Ga", 0.0, 0.25, 0.1839], ["In", 0.25, 0.0, 0.1839], ["Ga", 0.0, 0.75, 0.1839], ["In", 0.25, 0.5, 0.1839], ["Ga", 0.5, 0.25, 0.1839], ["In", 0.75, 0.0, 0.1839], ["Ga", 0.5, 0.75, 0.1839], ["In", 0.75, 0.5, 0.1839], ["As", 0.1151, 0.125, 0.1379], ["As", 0.385, 0.375, 0.1379], ["As", 0.1151, 0.625, 0.1379], ["As", 0.385, 0.875, 0.1379], ["As", 0.6151, 0.125, 0.1379], ["As", 0.885, 0.375, 0.1379], ["As", 0.6151, 0.625, 0.1379], ["As", 0.885, 0.875, 0.1379], ["Ga", 0.9944, 0.0031, 0.0905], ["In", 0.2506, 0.2471, 0.0915], ["Ga", 0.9982, 0.4995, 0.0917], ["In", 0.2464, 0.7537, 0.092], ["Ga", 0.5036, 0.001, 0.0918], ["In", 0.7497, 0.2472, 0.0908], ["Ga", 0.496, 0.5033, 0.0924], ["In", 0.7491, 0.7537, 0.0912], ["As", 0.1136, 0.3719, 0.0466], ["As", 0.3825, 0.1165, 0.0457], ["As", 0.1057, 0.8693, 0.0438], ["As", 0.3931, 0.6378, 0.0461], ["As", 0.5999, 0.3704, 0.0465], ["As", 0.8981, 0.1413, 0.0444], ["As", 0.6315, 0.894, 0.0443], ["As", 0.8789, 0.6223, 0.0466], ["Ga", 0.0021, 0.2915, 0.9872], ["In", 0.2678, 0.966, 0.0014], ["Ga", 0.0053, 0.7254, 0.9979], ["In", 0.2352, 0.5234, 0.0094], ["Ga", 0.4998, 0.2349, 0.9993], ["In", 0.7539, 0.0402, 0.9958], ["Ga", 0.5134, 0.7698, 0.0026], ["In", 0.7427, 0.4896, 0.005], ["O", 0.5091, 0.5785, 0.9032], ["O", 0.2616, 0.2535, 0.692], ["Al", 0.584, 0.1479, 0.5418], ["O", 0.1285, 0.6809, 0.9043], ["O", 0.9951, 0.0072, 0.8821], ["O", 0.7243, 0.3756, 0.8217], ["Al", 0.1648, 0.594, 0.532], ["O", 0.0811, 0.9328, 0.6353], ["Al", 0.1242, 0.5515, 0.6254], ["O", 0.0482, 0.3842, 0.9403], ["O", 0.0194, 0.5503, 0.5507], ["Sc", 0.0892, 0.2076, 0.6948], ["Al", 0.9875, 0.051, 0.6286], ["O", 0.0645, 0.308, 0.8224], ["O", 0.2767, 0.2025, 0.7736], ["Sc", 0.7502, 0.1282, 0.6379], ["Al", 0.0333, 0.766, 0.6714], ["O", 0.5047, 0.2789, 0.8072], ["O", 0.8109, 0.944, 0.8355], ["O", 0.3334, 0.141, 0.8589], ["O", 0.9833, 0.4788, 0.7775], ["O", 0.735, 0.236, 0.6863], ["Sc", 0.4992, 0.1275, 0.8428], ["O", 0.1159, 0.4665, 0.8754], ["Sc", 0.2429, 0.9418, 0.6632], ["Al", 0.822, 0.1642, 0.725], ["Al", 0.7001, 0.7378, 0.5693], ["Al", 0.0951, 0.1503, 0.5339], ["Al", 0.5167, 0.4929, 0.7427], ["Al", 0.54, 0.9125, 0.7923], ["O", 0.0303, 0.2814, 0.5527], ["Al", 0.5758, 0.5245, 0.5489], ["Al", 0.7615, 0.0685, 0.8006], ["O", 0.5838, 0.7971, 0.6519], ["O", 0.9251, 0.8606, 0.6892], ["O", 0.447, 0.4707, 0.5693], ["Sc", 0.5286, 0.9255, 0.6854], ["Al", 0.3328, 0.5855, 0.7829], ["Sc", 0.4122, 0.4573, 0.9264], ["O", 0.4525, 0.8168, 0.5515], ["Sc", 0.1402, 0.8862, 0.5785], ["Al", 0.6439, 0.3077, 0.7851], ["Al", 0.3328, 0.5661, 0.6894], ["O", 0.3792, 0.4452, 0.721], ["O", 0.2906, 0.0933, 0.9456], ["O", 0.797, 0.734, 0.6113], ["Al", 0.85, 0.0347, 0.8787], ["O", 0.8867, 0.341, 0.8886], ["O", 0.1687, 0.6165, 0.7704], ["O", 0.6064, 0.6709, 0.9754], ["O", 0.0302, 0.0438, 0.5665], ["O", 0.6723, 0.0022, 0.669], ["O", 0.6144, 0.148, 0.9742], ["O", 0.3519, 0.6937, 0.8202], ["Sc", 0.3342, 0.364, 0.5422], ["Sc", 0.3086, 0.2313, 0.9109], ["O", 0.9367, 0.4078, 0.4858], ["Al", 0.0373, 0.4129, 0.5274], ["O", 0.5773, 0.6134, 0.7212], ["Al", 0.1093, 0.5354, 0.9288], ["O", 0.4174, 0.8758, 0.975], ["Al", 0.6125, 0.3217, 0.6862], ["O", 0.1112, 0.04, 0.7969], ["O", 0.2404, 0.7371, 0.5259], ["O", 0.204, 0.9062, 0.936], ["O", 0.5997, 0.4412, 0.6525], ["O", 0.3114, 0.0786, 0.632], ["O", 0.8232, 0.1513, 0.8439], ["O", 0.7248, 0.2143, 0.5213], ["O", 0.6124, 0.0356, 0.8075], ["O", 0.5199, 0.0425, 0.8994], ["Al", 0.2172, 0.7433, 0.7412], ["O", 0.7343, 0.5039, 0.9379], ["O", 0.377, 0.3736, 0.8748], ["Sc", 0.9276, 0.6749, 0.5754], ["Al", 0.2755, 0.3279, 0.7406], ["Sc", 0.1801, 0.1699, 0.826], ["Al", 0.3535, 0.2121, 0.6531], ["O", 0.9749, 0.8409, 0.7693], ["O", 0.6452, 0.2052, 0.594], ["O", 0.8433, 0.033, 0.7551], ["O", 0.0366, 0.1495, 0.967], ["O", 0.1897, 0.5497, 0.6767], ["Al", 0.654, 0.731, 0.7418], ["O", 0.1438, 0.0482, 0.7101], ["O", 0.3484, 0.2845, 0.6045], ["O", 0.8627, 0.3682, 0.9805], ["O", 0.6691, 0.4181, 0.5655], ["O", 0.1139, 0.6117, 0.4774], ["Al", 0.8795, 0.7566, 0.7365], ["O", 0.2815, 0.4363, 0.797], ["O", 0.4972, 0.2449, 0.6646], ["Sc", 0.3641, 0.6947, 0.5943], ["O", 0.2389, 0.2043, 0.5289], ["Sc", 0.8814, 0.941, 0.5505], ["O", 0.795, 0.6955, 0.5294], ["Al", 0.3326, 0.8588, 0.5229], ["O", 0.064, 0.1857, 0.6328], ["O", 0.5728, 0.8604, 0.7418], ["O", 0.4241, 0.3046, 0.9553], ["O", 0.2396, 0.8575, 0.7724], ["O", 0.1402, 0.2138, 0.8901], ["O", 0.565, 0.5587, 0.4972], ["O", 0.7724, 0.722, 0.777], ["Al", 0.6337, 0.1208, 0.9206], ["Sc", 0.1076, 0.0612, 0.9258], ["O", 0.344, 0.6604, 0.7328], ["O", 0.4688, 0.2399, 0.5427], ["O", 0.0455, 0.4263, 0.6274], ["O", 0.6738, 0.7116, 0.8855], ["O", 0.3658, 0.8813, 0.4711], ["O", 0.4022, 0.9561, 0.8082], ["O", 0.7652, 0.0455, 0.9246], ["Sc", 0.3521, 0.1153, 0.5713], ["O", 0.0376, 0.6778, 0.6269], ["Sc", 0.2689, 0.0244, 0.7553], ["Al", 0.877, 0.4423, 0.9314], ["Al", 0.0441, 0.3332, 0.8854], ["O", 0.4162, 0.6157, 0.6483], ["O", 0.185, 0.4408, 0.5235], ["Sc", 0.7647, 0.8581, 0.6548], ["O", 0.2624, 0.9729, 0.5468], ["O", 0.5593, 0.0235, 0.5045], ["O", 0.8493, 0.9992, 0.611], ["Sc", 0.0679, 0.5322, 0.7255], ["Al", 0.9747, 0.7109, 0.9075], ["O", 0.1259, 0.3605, 0.737], ["O", 0.6382, 0.2257, 0.8825], ["Sc", 0.0181, 0.8996, 0.8284], ["O", 0.9491, 0.2395, 0.7378], ["O", 0.2251, 0.5895, 0.586], ["O", 0.7234, 0.1933, 0.7678], ["O", 0.5852, 0.7933, 0.8195], ["Al", 0.5519, 0.9275, 0.5496], ["O", 0.6909, 0.883, 0.5574], ["O", 0.9766, 0.6616, 0.7104], ["Sc", 0.5876, 0.6217, 0.6527], ["O", 0.7544, 0.7453, 0.7016], ["O", 0.2597, 0.498, 0.9439], ["O", 0.1745, 0.8565, 0.8504], ["O", 0.4735, 0.5155, 0.7952], ["Sc", 0.3864, 0.9588, 0.9223], ["O", 0.3685, 0.9689, 0.7064], ["Al", 0.2133, 0.7985, 0.899], ["O", 0.9183, 0.0955, 0.6803], ["Al", 0.7456, 0.2946, 0.5685], ["Al", 0.0054, 0.3326, 0.7727], ["O", 0.948, 0.7921, 0.9518], ["O", 0.8788, 0.9281, 0.4874], ["O", 0.3663, 0.8165, 0.8841], ["O", 0.5094, 0.0438, 0.5784], ["Al", 0.4146, 0.3908, 0.8227], ["O", 0.6041, 0.3759, 0.7378], ["O", 0.5934, 0.6421, 0.584], ["O", 0.8537, 0.2671, 0.6039], ["Sc", 0.7655, 0.7753, 0.8379], ["Sc", 0.9888, 0.9782, 0.7317], ["Al", 0.3044, 0.8408, 0.8224], ["O", 0.0995, 0.6068, 0.9822], ["O", 0.0703, 0.1127, 0.4828], ["Sc", 0.5196, 0.3396, 0.6043], ["Al", 0.9985, 0.2999, 0.607], ["O", 0.9312, 0.7631, 0.8589], ["O", 0.9938, 0.8187, 0.5568], ["O", 0.3762, 0.3819, 0.4805], ["Sc", 0.1187, 0.4928, 0.8173], ["O", 0.9506, 0.5676, 0.9191], ["Sc", 0.4966, 0.7065, 0.8611], ["Al", 0.6438, 0.6189, 0.9264], ["O", 0.2757, 0.8234, 0.6154], ["O", 0.1636, 0.7976, 0.6954], ["Al", 0.7668, 0.285, 0.8605]]}, "definitions": "The barrier for holes is the channel's valence edge less the insulator's, and that for electrons is the insulator's conduction edge less the channel's. By our own rule, the glass's valence edge passes over one filled level for every 20 anions, which in oxides usually puts it 0.2 to 0.7 eV under the highest, and with nitrogen can put it further. Its conduction edge passes over up to as many empty levels that are spread over fewer than ten atoms.", "run_times": ["r²SCAN and HSE06 on the channel's crystal in our DFT code (8 atoms): 279 s on 16 vCPUs (AMD EPYC).", "melt, quench and vibrations of the glass with PET-MAD, 6 runs (120 atoms): 1,468 to 2,858 s each on 4 vCPUs (AMD EPYC, Intel Xeon).", "r²SCAN relaxation of the glass in our DFT code, 6 runs (120 atoms): 139 to 681 s each on 16 vCPUs (AMD EPYC).", "levels of the glass in our DFT code, once with HSE06 and twice with dielectric-dependent PBE0, 6 runs (120 atoms): 236 to 462 s each on 16 vCPUs (AMD EPYC, Intel Xeon).", "melt and quench of the insulator on the channel with PET-MAD, 10 runs (260 atoms): 1,115 to 1,648 s each on 16 vCPUs (AMD EPYC).", "r²SCAN relaxation of the stack in our DFT code, 10 runs (260 atoms): 337 to 635 s each on 16 vCPUs (Intel Xeon)."]}